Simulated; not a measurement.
{"formula": "C26H34Ag2N10O6", "space_group": "P-1", "property": "orbital make-up of the electronic states", "method": {"name": "r²SCAN+rVV10, with Löwdin's projections of the states", "program": "our DFT code", "known_error": "In our tests on 61 crystals, our DFT code and VASP agreed within 0.05 eV on a centre and 1 point on a share nine times in ten, but another choice of orbitals often changes a share by 10 to 60% of itself, and typically moves a centre by 0.1 eV, or by 0.3 for an early metal's d and 0.7 for a metal's p."}, "notes": ["Our DFT code projects the states on free atoms' orbitals, made orthogonal by Löwdin's method, and our own script averages over energy, so counts and shares are approximate.", "A shell's centre is the mean energy of the middle 80% of its filled states, over all its element's atoms, and its marks are the means around their 10% and 90% points. Its count includes its share of the bonds, so a formally empty shell has one too.", "Energies are from the valence-band top, and states are counted down to −12 eV. A shell may have gaps between its marks, so its centre is a mean and needn't be a level. Weight in a distant band can pull a mark far out, and the centre too.", "The shares of the highest filled and the lowest empty state are means over any states that are degenerate with them. Those within 0.3 eV can differ, since a flatter band nearby can outweigh that state.", "The rest of the states lies in shells that aren't named, such as most elements' outer s, or in no orbital, as between the atoms. Most metals' empty p shells aren't projected on, so their neighbours' counts and shares take in part of that weight.", "The remaining notes are on the crystal's structure and ground state.", "r²SCAN+rVV10 puts Cu's and Ag's filled d levels too high, so such a compound's gap is typically 0.6 to 1.1 eV too narrow, and can close."], "caution": "Some of these results are doubtful; see the notes after them.", "structure": {"cell": {"a": 8.875, "b": 9.365, "c": 9.574, "alpha": 72.39, "beta": 68.6, "gamma": 74.96}, "sites": [["Ag", "2i", 0.1777, 0.4921, 0.4459], ["C", "2i", 0.0188, 0.5806, 0.8064], ["C", "2i", 0.0319, 0.1875, 0.5268], ["C", "2i", 0.0577, 0.5371, 0.1831], ["C", "2i", 0.0714, 0.0271, 0.5042], ["C", "2i", 0.0779, 0.286, 0.1525], ["C", "2i", 0.1999, 0.5631, 0.7533], ["C", "2i", 0.2036, 0.0555, 0.8637], ["C", "2i", 0.2282, 0.5206, 0.1324], ["C", "2i", 0.2479, 0.2704, 0.1012], ["C", "2i", 0.2756, 0.9287, 0.9745], ["C", "2i", 0.3236, 0.3874, 0.0908], ["C", "2i", 0.4306, 0.6622, 0.6804], ["C", "2i", 0.4477, 0.4136, 0.688], ["O", "2i", 0.1128, 0.743, 0.4466], ["O", "2i", 0.1529, 0.2432, 0.5172], ["O", "2i", 0.3208, 0.067, 0.7128], ["N", "2i", 0.2652, 0.6832, 0.7344], ["N", "2i", 0.2831, 0.4278, 0.728], ["N", "2i", 0.4657, 0.7252, 0.3212], ["N", "2i", 0.4718, 0.4717, 0.3409], ["N", "2i", 0.4993, 0.2168, 0.3536], ["H", "2i", 0.0176, 0.3588, 0.7868], ["H", "2i", 0.017, 0.1964, 0.1598], ["H", "2i", 0.0898, 0.0306, 0.8627], ["H", "2i", 0.1186, 0.9503, 0.5966], ["H", "2i", 0.1754, 0.0243, 0.3986], ["H", "2i", 0.1757, 0.1645, 0.8955], ["H", "2i", 0.1955, 0.9216, 0.0935], ["H", "2i", 0.2658, 0.1347, 0.6388], ["H", "2i", 0.2863, 0.6127, 0.124], ["H", "2i", 0.322, 0.167, 0.0679], ["H", "2i", 0.2924, 0.8203, 0.9457], ["H", "2i", 0.3417, 0.7402, 0.3674], ["H", "2i", 0.3949, 0.9475, 0.9678], ["H", "2i", 0.3755, 0.2261, 0.3914], ["H", "2i", 0.4563, 0.3745, 0.0515], ["H", "2i", 0.4287, 0.8836, 0.6666], ["H", "2i", 0.4717, 0.1943, 0.6868]], "relaxed_in": "r²SCAN+rVV10", "starting_structure": "a measured one from the Crystallography Open Database"}, "values": {"filled_shells": {"Ag 4d": {"electrons_per_atom": 9.9, "centre_eV": -1.87, "lower_mark_eV": -3.2, "upper_mark_eV": -0.5}, "C 2p": {"electrons_per_atom": 2.6, "centre_eV": -5.31, "lower_mark_eV": -9.2, "upper_mark_eV": -2.0}, "O 2p": {"electrons_per_atom": 4.7, "centre_eV": -4.2, "lower_mark_eV": -8.3, "upper_mark_eV": -1.3}, "N 2p": {"electrons_per_atom": 3.9, "centre_eV": -4.37, "lower_mark_eV": -9.7, "upper_mark_eV": -0.7}, "H 1s": {"electrons_per_atom": 0.6, "centre_eV": -6.16, "lower_mark_eV": -10.2, "upper_mark_eV": -3.2}}, "shares_within_0.3_eV_of_the_valence_band_top_percent": {"Ag 4d": 58, "N 2p": 17, "O 2p": 15, "C 2p": 3, "the rest": 6}, "shares_within_0.3_eV_of_the_conduction_band_bottom_percent": {"C 2p": 70, "N 2p": 22, "O 2p": 1, "Ag 4d": 1, "the rest": 6}, "shares_of_the_highest_filled_state_percent": {"Ag 4d": 58, "N 2p": 18, "O 2p": 14, "C 2p": 3, "the rest": 6}, "shares_of_the_lowest_empty_state_percent": {"C 2p": 69, "N 2p": 19, "Ag 4d": 2, "O 2p": 2, "H 1s": 1, "the rest": 8}}, "ground_state": {"method": "r²SCAN+rVV10", "program": "our DFT code", "energy_above_hull_meV_per_atom": 152, "magnetic_order": "none"}, "notes_on_the_results": {"notes": ["What a shell has below the lowest energy that is counted, as in the 2s bands of N, O and F, is left out, so its count can be short. That limit may run through a band here, so the marks and centres of H 1s may depend on it.", "The remaining notes are on the crystal's structure and ground state.", "Its volume ends 5% smaller than in the measured structure from which it began. The calculation leaves out thermal and zero-point expansion."]}, "run_times": {"this_property": ["Our DFT code, r²SCAN+rVV10 single point with density of states (78 atoms, 3×3×3 k-mesh, 7×7×7 k-mesh for the density of states): 4.3 min on 16 vCPUs (AMD EPYC)."]}}